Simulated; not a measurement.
{"formula": "Ba3Zn3(TeO6)(PO4)2", "space_group": "P321", "property": "elastic stiffness", "method": {"name": "r²SCAN, from the stresses under strains of about 1% with the atoms relaxed, at 0 K", "program": "dft", "known_error": "In our tests of r²SCAN on semiconductors and insulators without moments, the bulk modulus was typically 6% from the measured one (167 crystals), and the shear modulus 4%, mostly too high (57)."}, "notes": ["The constants are the independent ones, in Voigt's notation, with x along a and y in the plane of a and b.", "The first three moduli are a polycrystal's, as Hill's means of Reuss's and Voigt's bounds, and they give the sound speeds and the Debye temperature. The hydrostatic bulk modulus is a single crystal's, in the limit of zero pressure. The minimum conductivity is Cahill's estimate of what vibrations alone would carry in the same solid fully disordered, at high temperature, and isn't the crystal's.", "An elastically stable crystal can still have unstable vibrations.", "The values leave out spin–orbit coupling.", "The remaining notes are on the crystal's structure and ground state.", "The gap in r²SCAN is typically 20 to 30% too narrow, by our tests."], "values": {"bulk_modulus_GPa": 88.1, "shear_modulus_GPa": 36.8, "young_modulus_GPa": 97.0, "poisson_ratio": 0.32, "elastically_stable": true, "elastic_constants_GPa": {"C11": 117, "C12": 56.0, "C13": 75.1, "C33": 172, "C44": 46.2, "C14": 4.1}, "density_g_per_cm3": 5.14, "hydrostatic_bulk_modulus_GPa": 85.4, "bulk_modulus_bounds_GPa": [85.4, 90.9], "shear_modulus_bounds_GPa": [35.8, 37.9], "universal_anisotropy_index": 0.36, "bulk_over_shear_modulus": 2.39, "young_moduli_along_x_y_z_GPa": [77.2, 77.2, 107], "linear_compressibilities_along_x_y_z_per_TPa": [5.24, 5.24, 1.24], "longitudinal_sound_speed_km_per_s": 5.17, "transverse_sound_speed_km_per_s": 2.68, "mean_sound_speed_km_per_s": 3.0, "debye_temperature_K": 367, "minimum_lattice_thermal_conductivity_W_per_m_K": 0.99}, "structure": {"cell": {"a": 8.486, "c": 5.294}, "sites": [["Ba", "3e", 0.438, 0, 0], ["Zn", "3f", 0.7657, 0, 0.5], ["P", "2d", "1/3", "2/3", 0.535], ["Te", "1a", 0, 0, 0], ["O", "2d", "1/3", "2/3", 0.2463], ["O", "6g", 0.0982, 0.2164, 0.207], ["O", "6g", 0.1879, 0.7069, 0.645]], "relaxed_in": "r²SCAN", "starting_structure": "a measured one from the Crystallography Open Database"}, "ground_state": {"method": "r²SCAN", "program": "dft", "energy_above_hull_meV_per_atom": 0, "magnetic_order": "none"}, "run_times": {"this_property": ["r²SCAN relaxation in a fixed cell for the elastic constants, 5 runs (23 atoms, 72 k-points): from 11 s (1 step) to 47 s (6 steps) on 16 vCPUs (AMD EPYC), summing to 2.6 min."]}}